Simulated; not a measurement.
{"formula": "Cr2GaC", "space_group": "R3m", "property": "magnetic ground state among collinear orders", "method": {"name": "r²SCAN", "program": "dft", "known_error": "On metals of V to Ni other than oxides and halides in our tests, it told rightly whether a magnet has a net moment or is an antiferromagnet in 82 of 96, made strong magnets' net moments 14% too large on average, and gave moments to 13 of 22 that have no magnetic order. Its competing phases and elements may have used one too. Put on one zero, their energies agreed within 0.13 meV per atom in nine of ten, but about one magnetic run in fifty ended in another state."}, "notes": ["The moments are spins alone, and a site's is that within a sphere whose radius is about 0.4 of its atom's shortest bond.", "A label such as Cr1 counts that element's sites, in the structure's order.", "r²SCAN puts the magnetic metals Cr, Fe and Co too low in energy beside many of their compounds, so one that has been made can seem unstable, most of all where that element is among its competing phases.", "r²SCAN can give a metal moments that are too large, or that the real one lacks, and can choose the wrong order."], "caution": "Some of these results are doubtful; see the notes after them.", "structure": {"cell": {"a": 2.866, "c": 19.238}, "sites": [["Cr", "3a", 0, 0, 0], ["Cr", "3a", 0, 0, 0.2167], ["Ga", "3a", 0, 0, 0.4415], ["C", "3a", 0, 0, 0.6086]], "relaxed_in": "r²SCAN", "starting_structure": "a calculated one from the Alexandria database"}, "values": {"magnetic_order": "antiferromagnetic", "kind_of_order_is_decided_in_this_method": true, "net_moment_μB_per_formula_unit": 0.0, "site_moments_μB": {"Cr1": [1.64, -1.64], "Cr2": [1.55, -1.55], "C": [0.11, -0.11]}, "list_of_orders": [{"order": "spins opposed in 2/3 of the Cr1–Cr2 pairs at 2.71 Å, none at 3.95 Å and none at 4.18 Å", "energy_meV_per_magnetic_atom": -59}, {"order": "the ground state's order (spins opposed in 1/3 of the Cr1–Cr2 pairs at 2.71 Å, 2/3 at 3.95 Å and none at 4.18 Å)", "energy_meV_per_magnetic_atom": -54}, {"order": "spins opposed in 2/3 of the Cr1–Cr2 pairs at 2.71 Å, 1/3 at 3.95 Å and none at 4.18 Å", "energy_meV_per_magnetic_atom": -46}, {"order": "spins opposed in 1/3 of the Cr1–Cr2 pairs at 2.71 Å, all at 3.95 Å and none at 4.18 Å (0.8 to 1.4 μB on Cr)", "energy_meV_per_magnetic_atom": -23}, {"order": "spins opposed in all of the Cr1–Cr2 pairs at 2.71 Å, all at 3.95 Å and none at 4.18 Å (0.5 to 1.8 μB on Cr)", "energy_meV_per_magnetic_atom": -14.9}, {"order": "parallel spins (1.7 μB on only half of the Cr)", "energy_meV_per_magnetic_atom": 0}]}, "ground_state": {"method": "r²SCAN", "program": "dft", "energy_above_hull_meV_per_atom": 31}, "notes_on_the_results": {"notes": ["By their coarse meshes of k-points, the list's energies can be several meV off.", "The crystal lies 31 meV per atom above another structure of this formula, one from the Materials Project in space group P6_3/mmc.", "Spins are opposed in 1/3 of the Cr1–Cr2 pairs at 2.79 Å and in 2/3 of the Cr1–Cr1 pairs at 2.87 Å. The spins form (110) layers 1.4 Å apart, two up and two down.", "This is the lowest state found from 17 collinear starts. The list's distances and energies, per Cr, are from rougher runs with fewer k-points, on the structure relaxed from parallel spins. With the two compared states relaxed and with the full k-points, this state lies 80 meV per Cr below parallel spins. The order that is lowest in the list ends 1.9 meV per Cr above this one. The list leaves out further states, from +22 up.", "By our own fit to the orders' energies, the couplings compete. So a non-collinear order, which this search leaves out, may be lower.", "In its magnetic order, a distortion strains the crystal by up to 0.7% and shifts atoms by up to 0.04 Å, which is averaged out in the structure that is given."]}}